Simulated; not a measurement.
{"formula": "MnAlO3", "space_group": "P-1", "property": "orbital make-up of the electronic states", "method": {"name": "r²SCAN+U (U = 1.7 eV on Mn), with Löwdin's projections of the states", "program": "our DFT code", "known_error": "In our tests on eleven compounds of Cr to Ni, VASP's U, which acts on other orbitals than our DFT code's, gave the d states 1 to 9 points more of the valence edge, in one made the lowest empty state another band's, and moved the d states' centre up by up to 0.4 eV and the anion's p down by up to 0.6 in the five where those were compared, while another choice of orbitals often changes a share by 10 to 60% of itself."}, "notes": ["Our DFT code projects the states on free atoms' orbitals, made orthogonal by Löwdin's method, and our own script averages over energy, so counts and shares are approximate.", "A shell's centre is the mean energy of the middle 80% of its filled states, over all its element's atoms, and its marks are the means around their 10% and 90% points. Its count includes its share of the bonds, so a formally empty shell has one too.", "What a shell has below the lowest energy that is counted, as in the 2s bands of N, O and F, is left out, so its count can be short.", "Energies are from the valence-band top, and states are counted down to −12 eV. A shell may have gaps between its marks, so its centre is a mean and needn't be a level. Weight in a distant band can pull a mark far out, and the centre too.", "The U lowers the filled states of the shell that it acts on and raises the empty ones, so these figures depend on its size.", "The shares of the highest filled and the lowest empty state are means over any states that are degenerate with them. Those within 0.3 eV can differ, since a flatter band nearby can outweigh that state.", "The rest of the states lies in shells that aren't named, such as most elements' outer s, or in no orbital, as between the atoms. Most metals' empty p shells aren't projected on, so their neighbours' counts and shares take in part of that weight.", "The remaining notes are on the crystal's structure and ground state.", "In our tests on oxides, the gap in r²SCAN with a U missed measured ones by 0.5 eV on average, and was about as often too wide as too narrow.", "r²SCAN+U can choose the wrong magnetic order, or give one to a crystal that really has none."], "caution": "The crystal's structure or ground state is in some doubt; see the notes after the results.", "values": {"filled_shells": {"Mn 3d": {"electrons_per_atom": 4.9, "centre_eV": -3.66, "lower_mark_eV": -6.1, "upper_mark_eV": -1.0}, "Al 3p": {"electrons_per_atom": 0.6, "centre_eV": -4.78, "lower_mark_eV": -6.4, "upper_mark_eV": -2.3}, "O 2p": {"electrons_per_atom": 5.1, "centre_eV": -3.6, "lower_mark_eV": -6.4, "upper_mark_eV": -1.3}}, "shares_within_0.3_eV_of_the_valence_band_top_percent": {"O 2p": 57, "Mn 3d": 38, "Al 3p": 1, "the rest": 4}, "shares_within_0.3_eV_of_the_conduction_band_bottom_percent": {"Mn 3d": 55, "O 2p": 38, "Al 3p": 1, "the rest": 6}, "shares_of_the_highest_filled_state_percent": {"O 2p": 64, "Mn 3d": 33, "the rest": 3}, "shares_of_the_lowest_empty_state_percent": {"Mn 3d": 55, "O 2p": 36, "Al 3p": 1, "the rest": 8}}, "structure": {"cell": {"a": 4.793, "b": 4.921, "c": 5.175, "alpha": 63.66, "beta": 88.92, "gamma": 62.39}, "sites": [["Mn", "2i", 0.1436, 0.216, 0.4415], ["Al", "2i", 0.351, 0.8001, 0.0444], ["O", "2i", 0.0528, 0.9972, 0.2458], ["O", "2i", 0.2856, 0.2655, 0.7592], ["O", "2i", 0.4141, 0.3517, 0.2182]], "relaxed_in": "r²SCAN+U (U = 1.7 eV on Mn)", "starting_structure": "a calculated one from the Materials Project"}, "ground_state": {"method": "r²SCAN+U", "program": "our DFT code", "energy_above_hull_meV_per_atom": 45, "magnetic_order": "antiferromagnetic"}, "notes_on_the_results": {"notes": ["The remaining notes are on the crystal's structure and ground state.", "The electrons with a U may settle in several states, and this is the lowest that a search found in this cell."]}, "run_times": {"this_property": ["Our DFT code, r²SCAN+U single point with density of states (10 atoms, 252 k-points, 2,520-point k-mesh for the density of states, spin-polarised): 1.8 min on 16 vCPUs (AMD EPYC)."]}}